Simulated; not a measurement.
{"formula": "Ta13Sn3", "space_group": "Amm2", "property": "plasma frequency and Fermi velocity", "method": {"name": "r²SCAN", "program": "The DFT code and BoltzTraP2 26.3.1", "known_error": "In our tests on 28 metals, its plasma frequencies missed the measured ones by 13% in the median and were mostly too high, most of all in the magnets Fe and FeSn, at 1.7 and 2.6 times the measured."}, "notes": ["BoltzTraP2 interpolated the bands from 777 irreducible k-points. The sums over the Fermi surface are at 300 K, without spin–orbit coupling. The plasma frequency is Drude's, unscreened. All electrons are taken to have one mean free path λ, which isn't calculated. Correlations that make electrons heavier are left out."], "structure": {"cell": {"a": 6.906, "b": 9.202, "c": 9.404}, "sites": [["Ta", "2a", 0, 0, 0], ["Ta", "2a", 0, 0, 0.4897], ["Ta", "2b", 0.5, 0, 0.4943], ["Ta", "4c", 0.2445, 0, 0.2521], ["Ta", "4d", 0, 0.2449, 0.2518], ["Ta", "4e", 0.5, 0.2462, 0.2525], ["Ta", "8f", 0.2473, 0.2485, 0.4973], ["Sn", "2b", 0.5, 0, 0.0151], ["Sn", "4c", 0.2453, 0, 0.7382]], "relaxed_in": "r²SCAN", "starting_structure": "a calculated one from the Alexandria database"}, "values": {"plasma_frequency_eV": 3.09, "rms_fermi_velocity_1e5_m_per_s": 3.12, "resistivity_times_mean_free_path_1e-16_ohm_m2": 17.7, "lowest_plasma_frequency_eV": 2.91, "highest_plasma_frequency_eV": 3.25, "resistivity_times_mean_free_path_along_best_axis_1e-16_ohm_m2": 16.6, "resistivity_times_mean_free_path_along_worst_axis_1e-16_ohm_m2": 18.4}, "ground_state": {"method": "r²SCAN", "program": "dft", "energy_above_hull_meV_per_atom": 93, "magnetic_order": "none"}, "notes_on_the_results": {"notes": ["The plasma frequency is 3.25 eV along a, 3.10 along c and 2.91 along b, with a root mean square of 3.09. On their own k-mesh, these sums have 0.70 states per eV and atom at the Fermi level.", "The resistivity times λ is 16.6 × 10⁻¹⁶ Ω m² along a, 18.1 along c and 18.4 along b, with a harmonic mean of 17.7.", "The remaining notes are on the crystal's structure and ground state.", "The crystal lies 93 meV per atom above another structure of this formula, one from our own calculations in space group Pmmm."]}, "run_times": {"this_property": ["r²SCAN single point with band energies, 7 runs (16 atoms, 144 k-points): from 15 s (bands at 54 k-points) to 90 s (bands at 777 k-points) on 16 vCPUs, summing to 5.7 min.", "BoltzTraP2, band interpolation and Boltzmann transport, 4 runs (16 atoms, 12 bands): from 3 s (54 irreducible k-points) to 5 s (777 irreducible k-points) on 4 vCPUs (Intel Xeon), summing to 14 s.", "Together these used 93 vCPU-minutes."]}}